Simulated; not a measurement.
{"formula": "MgNi4Zn5", "space_group": "P4/mmm", "property": "electric field gradients and quadrupole couplings", "method": {"name": "r²SCAN", "program": "our DFT code", "known_error": "In our tests on 74 crystals, 83 quadrupole couplings of various elements lay typically 10% from the measured ones, and within 25% four times in five, though small ones can be far off."}, "notes": ["The gradients are for atoms at rest. Vzz is the tensor's principal value of largest size. A coupling is the size of eQVzz/h, for the isotope's tabulated quadrupole moment Q (Stone, IAEA, INDC(NDS)-0833, 2021). A site's number counts its element's sites in the structure's order."], "caution": "Some of these results are doubtful; see the notes after them.", "values": {"sites": {"Mg": {"Vzz_1e21_V_per_m2": 0.41, "asymmetry": 0.0, "isotope": "25Mg", "quadrupole_coupling_size_MHz": 1.98, "highest_NQR_line_MHz": 0.593}, "Ni1": {"Vzz_1e21_V_per_m2": 0.31, "asymmetry": 0.0, "isotope": "61Ni", "quadrupole_coupling_size_MHz": 1.23, "highest_NQR_line_MHz": 0.615}, "Ni2": {"Vzz_1e21_V_per_m2": -0.65, "asymmetry": 0.0, "isotope": "61Ni", "quadrupole_coupling_size_MHz": 2.56, "highest_NQR_line_MHz": 1.28}, "Zn1": {"Vzz_1e21_V_per_m2": 0.26, "asymmetry": 0.0, "Vzz_axis": "along c (towards a neighbouring Zn)", "isotope": "67Zn", "quadrupole_coupling_size_MHz": 0.755, "highest_NQR_line_MHz": 0.227}, "Zn2": {"Vzz_1e21_V_per_m2": 1.21, "asymmetry": 0.0, "Vzz_axis": "along c (towards a neighbouring Zn)", "isotope": "67Zn", "quadrupole_coupling_size_MHz": 3.57, "highest_NQR_line_MHz": 1.07}, "Zn3": {"Vzz_1e21_V_per_m2": 0.39, "asymmetry": 0.0, "Vzz_axis": "along c (towards a neighbouring Zn)", "isotope": "67Zn", "quadrupole_coupling_size_MHz": 1.15, "highest_NQR_line_MHz": 0.344}}}, "structure": {"cell": {"a": 2.917, "c": 14.788}, "sites": [["Mg", "1a", 0, 0, 0], ["Ni", "2g", 0, 0, 0.2211], ["Ni", "2g", 0, 0, 0.4074], ["Zn", "1d", 0.5, 0.5, 0.5], ["Zn", "2h", 0.5, 0.5, 0.1297], ["Zn", "2h", 0.5, 0.5, 0.3142]], "relaxed_in": "r²SCAN", "starting_structure": "a calculated one from the Alexandria database"}, "ground_state": {"method": "r²SCAN", "program": "our DFT code", "energy_above_hull_meV_per_atom": 56, "magnetic_order": "none"}, "notes_on_the_results": {"notes": ["The gradient at Ni1 and Ni2 is less sure than the known error says. In our repeats of gradients over 0.3 × 10²¹ V/m² that passed our other checks, our DFT code's and VASP's sizes differed by over a quarter at 17 of 48 sites of Ni and 12 of 44 of Ir, against 4% of all others.", "At Mg, Ni1 and Ni2, a coarser mesh of k-points may change the gradient by up to a quarter, or by 0.04 × 10²¹ V/m² where it is small."]}, "run_times": {"this_property": ["Our DFT code, r²SCAN single point with electric field gradients (10 atoms, 3,136 k-points): 23 s on 16 vCPUs (AMD EPYC).", "Our DFT code, r²SCAN single point with electric field gradients (10 atoms, 1,452 k-points): 45 s on 4 vCPUs (AMD EPYC).", "Together these used 9.1 vCPU-minutes."]}}